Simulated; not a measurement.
{"fragment": "cyclo[CH2CH2CH2CH2CHCH]", "formula": "C6H10", "face": "Ru(0001)", "about": "Part of a network of reactions for the thermal atomic layer deposition of Ru on itself. The slab was cut from the crystal at rev-vdW-DF2's lattice (a = 2.711, c = 4.276 Å), and is 6.4 Å thick, with its lowest 50% of atoms held. In rev-vdW-DF2's tests of this slab with Cl, CO and an adatom, a finer k-mesh than the energies' moved an energy of adsorption by up to 0.01 eV (0.5%), a wider cell (where the site was the same) by 0.01 eV (0.6%), and more held layers by 0.07 eV (3.3%), where the percentages are of those energies' mean size.", "method": "Plane-wave PAW DFT. rev-vdW-DF2 made the structures and vibrations, from starts that learned potentials proposed, and r²SCAN+rVV10, optB88-vdW and RPBE are single points on those structures. optB88-vdW is close kin to rev-vdW-DF2, so their agreement shows little, and RPBE has no dispersion, so it binds large fragments too weakly. A star marks what is adsorbed. Each fragment is alone in its cell on a clean face, where a film that grows is crowded and rough. Energies are electronic, with no zero-point energy unless they say so. The slab is Ru64, with its lowest 32 atoms held, in a cell of 1.02 nm² by 25 Å, with a dipole correction. Its k-mesh is 2×2 shifted for structures and 3×3 shifted for energies, which are extrapolated from a Gaussian smearing of 0.2 eV. Each energy had a search for lower electronic states. rev-vdW-DF2's also tested for a magnet, and the other methods have spin only where it found one. Free molecules and solids were relaxed in rev-vdW-DF2 too, in cells and meshes of their own, and each method has one cutoff for them and the slab. Atoms count as bonded within 1.22 times the sum of their covalent radii plus 0.1 Å, and hollows of different stacking aren't told apart. Wavenumbers are with the slab held still, so by the reduced mass the stretch of a bond to one of its atoms is too low, by up to about half where that atom is much the lighter.", "search": "The learned potential PET-MAD relaxed 64 starts, which were made by docking it at random sites. It then tried 32 changes to the lowest. Another learned potential relaxed 96 more starts. DFT relaxed 5 of the proposed structures.", "known_errors": ["Against 9 binding energies of H, O and small molecules on Ru, Rh and Ir, derived from measurements, the mean absolute error was 0.33 eV (29% of the mean size) in rev-vdW-DF2, 0.49 (43%) in r²SCAN+rVV10, 0.33 (29%) in optB88-vdW and 0.29 (25%) in RPBE. In rev-vdW-DF2, all of them were too strong. RPBE's error is mostly that of NH₃ and two alkanes, which it binds too weakly or not at all. In rev-vdW-DF2, 7 differences between them of over 0.2 eV (0.61 on average) were 25% off, and 100% had the right sign. So rev-vdW-DF2 missed our pass mark (0.2 eV and 25%, with differences under 50% off and 85% right in sign). Trends between faces are barely tested. No measured case had a halogen, a precursor or a large ligand, or was on Mo or a compound.", "A random 75 early fragments were searched again, about three times as hard and from another seed. In rev-vdW-DF2 that found a state over 0.1 eV lower (3% of a mean formation energy) in 6 of them, by at most 0.8 eV. The larger ones among them had had about 50 to 65 starts on PET-MAD, where later ones have 112."], "adsorption_energy_eV": {"reaction": "cyclo[CH2CH2CH2CH2CHCH](g) → cyclo[CH2CH2CH2CH2CHCH]*", "rev-vdW-DF2": -1.47, "r²SCAN+rVV10": -1.8, "optB88-vdW": -1.37, "RPBE": 0.09, "range": "1.89 eV, 160% of their mean size (0.43 eV without RPBE)", "signs": "differ, but only by RPBE's"}, "formation_energy_eV": {"reaction": "6 CH4(g) → cyclo[CH2CH2CH2CH2CHCH]* + 7 H2(g)", "rev-vdW-DF2": 3.76, "r²SCAN+rVV10": 4.11, "optB88-vdW": 3.85, "RPBE": 6.11, "range": "2.35 eV, 53% of their mean size (0.35 eV without RPBE)", "signs": "agree"}, "desorption": {"about": "Whole, by detailed balance with an ideal gas, assuming that every collision sticks with no barrier, on 15 sites a nm². It may react sooner. The adsorbate's atoms vibrate harmonically on a rigid slab, with imaginary modes and those under 50 cm⁻¹ raised to that, which understates the entropy of what is loosely bound.", "°C": [200, 300, 400], "rev-vdW-DF2_zero_point_change_on_adsorbing_eV": -0.08, "free_energy_of_adsorption_at_10_Pa_eV": {"rev-vdW-DF2": [-0.23, 0.03, 0.3], "r²SCAN+rVV10": [-0.56, -0.29, -0.03], "optB88-vdW": [-0.13, 0.14, 0.41]}, "log10_rate_constant_per_s": {"rev-vdW-DF2": [1.4, 4.2, 6.1], "r²SCAN+rVV10": [-2.0, 1.3, 3.7], "optB88-vdW": [2.6, 5.1, 6.9], "range": [4.6, 3.8, 3.2]}, "unbound_at_this_structure_or_too_weakly_bound_for_a_rate_in": ["RPBE"]}, "in_rev-vdW-DF2": {"bonded": "C to 2 Ru; C to 1 Ru; H to 1 Ru", "bonds_to_the_slab_Å": {"C1–Ru(s)": [2.29, 2.47], "C3–Ru(s)": [2.18], "H16–Ru(s)": [1.86]}, "own_bonds_Å": {"C1–C3": 1.44, "C3–C5": 1.52, "C5–C8": 1.52, "C8–C11": 1.52, "C1–C14": 1.52, "C11–C14": 1.54, "C14–H16": 1.17}, "bader_charge_e": -0.17, "bader_charges_e": {"C1": -0.19, "C3": -0.12, "C5": 0.05, "C8": 0.04, "C11": 0.05, "C14": -0.01}, "work_function_eV": {"clean": 5.3, "with_it": 4.17}, "d_band_centre_of_the_bonded_atoms_when_clean_eV": -1.46, "largest_move_of_a_slab_atom_Å": 0.1, "wavenumbers_cm-1": "51 71 98 142 185 218 312 329 407 442 482 625 744 759 819 842 857 888 943 1002 1031 1042 1086 1095 1123 1147 1222 1226 1248 1269 1297 1315 1320 1359 1391 1410 1431 1535 2200 2547 2692 2877 2904 2917 2964 2972 2973 2978", "poses_and_their_eV_above_it_on_the_structures_mesh": [["C to 2 Ru; C to 1 Ru; H to 1 Ru", 0.0], ["C to 2 Ru (×2); H to 1 Ru (×2)", 0.01], ["C to 2 Ru (×2); H to 1 Ru (×2)", 0.02], ["C to 1 Ru; C to 2 Ru; H to 1 Ru", 0.03], ["C to 2 Ru; H to 1 Ru (×2); C to 1 Ru", 0.08]], "structure_Å": "C1 0.00 0.00 1.96; H2 -0.98 0.56 2.01; C3 -0.14 -1.41 2.26; H4 -1.17 -1.76 2.39; C5 0.87 -2.13 3.13; H6 1.04 -3.15 2.75; H7 0.42 -2.25 4.13; C8 2.18 -1.37 3.27; H9 2.75 -1.41 2.31; H10 2.84 -1.86 4.01; C11 1.92 0.08 3.64; H12 1.31 0.12 4.56; H13 2.86 0.62 3.85; C14 1.15 0.81 2.53; H15 0.78 1.79 2.86; H16 2.03 1.10 1.82; Ru(s) 0.20 -1.32 0.10; Ru(s) -1.16 1.01 0.02; Ru(s) 1.59 1.03 0.01"}, "run_times": ["a search for a fragment's poses with the learned potential PET-MAD (80 atoms): 201 s on 16 vCPUs (AMD EPYC).", "relaxations with a learned potential, and not DFT (80 atoms): 22 s on one shared H100.", "rev-vdW-DF2 relaxation of a slab, 6 runs (64 to 80 atoms): 29 to 253 s each on 16 vCPUs (AMD EPYC).", "rev-vdW-DF2 single point on a slab, with a search for lower electronic states, 4 runs (64 to 80 atoms): 18 to 319 s each on 16 vCPUs (AMD EPYC).", "r²SCAN+rVV10 single point on a slab, with a search for lower electronic states, 2 runs (64 to 80 atoms): 115 to 129 s each on 16 vCPUs (AMD EPYC).", "optB88-vdW single point on a slab, with a search for lower electronic states, 2 runs (64 to 80 atoms): 35 to 53 s each on 16 vCPUs (AMD EPYC).", "RPBE single point on a slab, with a search for lower electronic states, 2 runs (64 to 80 atoms): 31 to 41 s each on 16 vCPUs (AMD EPYC).", "rev-vdW-DF2 force constants of an adsorbate by finite differences in the DFT code, 3 runs (80 atoms): 333 to 413 s each on 16 vCPUs (AMD EPYC)."]}